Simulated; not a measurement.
{"material": "amorphous Sc₀.₇Al₀.₃O₁.₅ on SiGe₃", "family": "amorphous insulators on silicon, germanium and other cubic channels", "design": {"channel": "SiGe3", "host": "Sc", "guest": "Al", "share": 0.3, "nitrogen": 0}, "what": "one cell of amorphous Sc₀.₇Al₀.₃O₁.₅", "formula": "Al13Sc31O66", "method": "Quenched from the melt with the learned potential PET-MAD, which also gave the vibrations, and relaxed with its cell in r²SCAN (our DFT code). The gap with vibrations is from one snapshot, so its difference from the gap at rest is noisy. A gap is at Γ. It passes over one filled level for every 20 anions, and up to as many empty ones that are spread over fewer than ten atoms. Our DFT code is version 0.2.0, and VASP is version 6.6.1, in our patched build r10. PET-MAD gives forces in two ways, as the gradient of its energy and by a quicker direct prediction, which needn't agree with it. This cell was quenched with the gradient, and the glasses in the method's own check against measurements with the direct forces. The optical permittivity is from r²SCAN in VASP.", "check_against_measurements": {"summary": "This method failed its check, against internal photoemission from one group on 12 channels and photoemission from seven groups on silicon. Between channels, a change in the insulator's conduction edge over the channel's valence edge was 0.68 eV off (root mean square), where 0.5 was allowed and predicting no change gives 0.70. A change of insulator was 0.69 eV off for electrons, against 0.64, and 0.87 for holes, against 0.92. Without silica, both were about twice as far off as predicting no change. Against internal photoemission, the conduction edges of insulators other than silica lay 0.5 eV too low on silicon, on average, and 0.5 eV too high on germanium. Barriers for holes were 0.7 eV too high on average, and Al₂O₃'s and HfO₂'s on silicon 0.9 to 2.3 eV too high. Nine of the alloy channels weren't compared, SiGe among them. The channel's gap, which the barrier for electrons subtracts, is unchecked, as are the density, the permittivity and the bonds.", "properties": {}}, "caveats": ["By our own rule, a cell is partly crystallised if its cations' strongest Bragg peak is over half a perfect crystal's. Glassy ones have 0.15 to 0.4 of it, and some lie between.", "The hybrid's gaps of these glasses can miss those of real films by about 2 eV either way. Silica's is 9.9 eV against a measured 8.9 (Afanas'ev and Stesmans, 2000)."], "quench_ps": 13.8, "partly_crystallised": false, "density_g_cm3": 3.38, "optical_permittivity_zz": 3.64, "gap_ev": {"r2scan": 4.314, "hse06": 5.413, "dielectric_dependent_pbe0": 6.392, "dielectric_dependent_pbe0_with_vibrations": 5.718}, "cations": {"Al": {"anions_around": 4.385, "median_bond_angstrom": 1.784}, "Sc": {"anions_around": 5.613, "median_bond_angstrom": 2.085}}, "largest_force_left_ev_angstrom": 0.033, "structure_from_learned_potential": {"lattice_angstrom": [[11.156, 0.0, 0.0], [0.0, 11.156, 0.0], [0.0, 0.0, 11.156]], "sites_fractional": [["O", 0.8384, 0.7386, 0.3273], ["O", 0.2325, 0.2157, 0.3707], ["O", 0.9359, 0.8374, 0.7013], ["Sc", 0.0825, 0.5357, 0.5781], ["O", 0.171, 0.6781, 0.9603], ["Al", 0.9859, 0.7896, 0.3442], ["O", 0.9049, 0.8831, 0.1088], ["O", 0.0395, 0.6714, 0.4426], ["O", 0.3973, 0.6188, 0.0662], ["Sc", 0.828, 0.3186, 0.4385], ["O", 0.7119, 0.4666, 0.4751], ["Al", 0.6419, 0.2829, 0.1459], ["O", 0.3088, 0.2586, 0.1601], ["O", 0.308, 0.0706, 0.0228], ["Sc", 0.536, 0.0126, 0.7887], ["O", 0.3847, 0.2778, 0.8515], ["Al", 0.3925, 0.2162, 0.2959], ["Sc", 0.7991, 0.0393, 0.0595], ["Sc", 0.8482, 0.5985, 0.439], ["Sc", 0.6211, 0.0636, 0.3388], ["Sc", 0.2944, 0.9365, 0.6033], ["O", 0.9713, 0.1074, 0.043], ["O", 0.5846, 0.6759, 0.6904], ["Sc", 0.1922, 0.3384, 0.8217], ["O", 0.7669, 0.2157, 0.0841], ["O", 0.1417, 0.1883, 0.8932], ["O", 0.5379, 0.4337, 0.7388], ["O", 0.8118, 0.2854, 0.6126], ["O", 0.932, 0.0746, 0.6693], ["O", 0.694, 0.3875, 0.2507], ["O", 0.4266, 0.3521, 0.3748], ["Sc", 0.463, 0.4698, 0.9104], ["O", 0.3498, 0.6891, 0.3185], ["O", 0.5383, 0.1816, 0.2139], ["O", 0.7625, 0.6801, 0.563], ["O", 0.604, 0.5809, 0.9401], ["Sc", 0.7061, 0.8173, 0.2307], ["Sc", 0.5019, 0.9212, 0.0346], ["Sc", 0.4058, 0.6466, 0.6421], ["O", 0.5804, 0.1513, 0.681], ["Sc", 0.9532, 0.0689, 0.2958], ["O", 0.168, 0.5218, 0.1693], ["O", 0.9735, 0.9317, 0.4118], ["O", 0.9743, 0.2039, 0.4088], ["O", 0.4965, 0.8308, 0.1977], ["Sc", 0.6825, 0.5306, 0.0948], ["O", 0.4017, 0.0609, 0.3536], ["Sc", 0.751, 0.1204, 0.62], ["Sc", 0.4172, 0.857, 0.3714], ["O", 0.0468, 0.4431, 0.9357], ["O", 0.9481, 0.4509, 0.4724], ["O", 0.1134, 0.9325, 0.9058], ["O", 0.0905, 0.763, 0.2286], ["Sc", 0.1821, 0.63, 0.3145], ["Al", 0.328, 0.6998, 0.9528], ["O", 0.2779, 0.4547, 0.933], ["Sc", 0.1822, 0.3581, 0.2501], ["Sc", 0.92, 0.3071, 0.0241], ["Al", 0.4506, 0.676, 0.1978], ["O", 0.3328, 0.8518, 0.9817], ["O", 0.5462, 0.3603, 0.0429], ["O", 0.5415, 0.0811, 0.9545], ["Sc", 0.1484, 0.1453, 0.0852], ["Sc", 0.0706, 0.7614, 0.7941], ["O", 0.8249, 0.4776, 0.7466], ["Sc", 0.0226, 0.9481, 0.5857], ["O", 0.6092, 0.8869, 0.3985], ["O", 0.2596, 0.5535, 0.6043], ["O", 0.437, 0.8177, 0.561], ["Sc", 0.9846, 0.0891, 0.8546], ["Al", 0.8093, 0.792, 0.0053], ["O", 0.1972, 0.4591, 0.4079], ["O", 0.3516, 0.0031, 0.7674], ["Al", 0.9075, 0.3425, 0.7212], ["O", 0.4712, 0.5289, 0.515], ["O", 0.4052, 0.6489, 0.8263], ["O", 0.6821, 0.8939, 0.0615], ["Sc", 0.4252, 0.2097, 0.0142], ["Al", 0.8035, 0.8752, 0.7728], ["Sc", 0.1293, 0.2448, 0.5205], ["Al", 0.1616, 0.5247, 0.0111], ["Al", 0.5884, 0.7068, 0.8469], ["Al", 0.2279, 0.05, 0.3724], ["O", 0.1657, 0.8455, 0.6641], ["O", 0.9524, 0.729, 0.9469], ["O", 0.5784, 0.6018, 0.2487], ["Sc", 0.6775, 0.5208, 0.6492], ["Al", 0.3335, 0.4386, 0.4977], ["O", 0.5377, 0.8539, 0.8718], ["O", 0.0556, 0.2906, 0.1532], ["Sc", 0.635, 0.8028, 0.5623], ["O", 0.757, 0.6867, 0.1105], ["O", 0.0638, 0.3509, 0.6709], ["O", 0.8279, 0.4623, 0.0187], ["O", 0.6919, 0.935, 0.6739], ["Al", 0.2682, 0.9752, 0.9031], ["Sc", 0.5691, 0.4673, 0.3662], ["O", 0.9028, 0.2523, 0.8498], ["O", 0.0343, 0.6016, 0.7362], ["O", 0.8308, 0.9817, 0.8853], ["Sc", 0.0641, 0.8237, 0.06], ["O", 0.7695, 0.0171, 0.2502], ["O", 0.1277, 0.0433, 0.2424], ["Sc", 0.4595, 0.2837, 0.6934], ["Sc", 0.9087, 0.5569, 0.8842], ["O", 0.254, 0.8997, 0.4212], ["O", 0.304, 0.3132, 0.6], ["O", 0.1703, 0.0703, 0.5408], ["O", 0.7124, 0.1582, 0.4495], ["O", 0.748, 0.7511, 0.8568]]}, "structure_after_r2scan": {"lattice_angstrom": [[10.977, 0.047, -0.056], [0.047, 11.417, 0.14], [-0.056, 0.14, 10.981]], "sites_fractional": [["O", 0.8416, 0.7475, 0.3302], ["O", 0.2307, 0.216, 0.3771], ["O", 0.9334, 0.8469, 0.7005], ["Sc", 0.08, 0.5303, 0.5757], ["O", 0.1687, 0.6748, 0.9531], ["Al", 0.9923, 0.7931, 0.3469], ["O", 0.902, 0.8831, 0.0985], ["O", 0.0426, 0.6692, 0.4414], ["O", 0.3961, 0.6186, 0.0654], ["Sc", 0.8252, 0.3236, 0.4293], ["O", 0.7126, 0.4707, 0.479], ["Al", 0.6472, 0.2852, 0.154], ["O", 0.308, 0.2567, 0.1616], ["O", 0.3148, 0.0666, 0.0245], ["Sc", 0.5432, 0.0156, 0.7923], ["O", 0.3911, 0.2766, 0.8599], ["Al", 0.3915, 0.2163, 0.3033], ["Sc", 0.7895, 0.0414, 0.0498], ["Sc", 0.8465, 0.6003, 0.4331], ["Sc", 0.6202, 0.0638, 0.3422], ["Sc", 0.3008, 0.9327, 0.6049], ["O", 0.97, 0.1045, 0.0462], ["O", 0.583, 0.6768, 0.6879], ["Sc", 0.2012, 0.337, 0.8131], ["O", 0.7668, 0.2157, 0.0859], ["O", 0.1441, 0.19, 0.8912], ["O", 0.5367, 0.4368, 0.7432], ["O", 0.8122, 0.2879, 0.6089], ["O", 0.949, 0.0852, 0.6624], ["O", 0.7041, 0.3745, 0.2681], ["O", 0.4268, 0.3432, 0.3879], ["Sc", 0.4655, 0.4711, 0.9139], ["O", 0.3472, 0.6871, 0.3195], ["O", 0.5383, 0.1857, 0.2163], ["O", 0.7641, 0.678, 0.5618], ["O", 0.6078, 0.5842, 0.9369], ["Sc", 0.7101, 0.8289, 0.2328], ["Sc", 0.4958, 0.9187, 0.0361], ["Sc", 0.4022, 0.6439, 0.6389], ["O", 0.5867, 0.1556, 0.6881], ["Sc", 0.9525, 0.0734, 0.2882], ["O", 0.1651, 0.5168, 0.164], ["O", 0.9775, 0.934, 0.4081], ["O", 0.9741, 0.2048, 0.4048], ["O", 0.4992, 0.8204, 0.1968], ["Sc", 0.6823, 0.5334, 0.0966], ["O", 0.4033, 0.0626, 0.3574], ["Sc", 0.7585, 0.1257, 0.624], ["Sc", 0.4138, 0.851, 0.3686], ["O", 0.0456, 0.4418, 0.9291], ["O", 0.9483, 0.4522, 0.4597], ["O", 0.1098, 0.9375, 0.9019], ["O", 0.0926, 0.7645, 0.2264], ["Sc", 0.1794, 0.6236, 0.3085], ["Al", 0.326, 0.7027, 0.9514], ["O", 0.2795, 0.4565, 0.9236], ["Sc", 0.179, 0.356, 0.2515], ["Sc", 0.918, 0.3071, 0.023], ["Al", 0.4507, 0.6706, 0.1995], ["O", 0.3237, 0.85, 0.9843], ["O", 0.5505, 0.3666, 0.0512], ["O", 0.5512, 0.0777, 0.9627], ["Sc", 0.1514, 0.1468, 0.0845], ["Sc", 0.0676, 0.7569, 0.7893], ["O", 0.823, 0.4745, 0.748], ["Sc", 0.0275, 0.9503, 0.5844], ["O", 0.6088, 0.8875, 0.3947], ["O", 0.2579, 0.5439, 0.6126], ["O", 0.4371, 0.8123, 0.5564], ["Sc", 0.9868, 0.0923, 0.8533], ["Al", 0.8053, 0.7865, 0.0079], ["O", 0.1992, 0.4597, 0.4073], ["O", 0.355, 0.0057, 0.7677], ["Al", 0.9051, 0.3434, 0.7215], ["O", 0.4687, 0.5241, 0.5167], ["O", 0.4056, 0.6566, 0.8248], ["O", 0.6805, 0.8931, 0.0579], ["Sc", 0.4336, 0.2049, 0.023], ["Al", 0.7997, 0.8821, 0.7724], ["Sc", 0.1184, 0.2341, 0.5262], ["Al", 0.1618, 0.5224, 0.0029], ["Al", 0.5818, 0.7109, 0.8448], ["Al", 0.2301, 0.0521, 0.376], ["O", 0.1704, 0.8418, 0.6646], ["O", 0.9489, 0.7242, 0.9472], ["O", 0.5732, 0.5849, 0.2493], ["Sc", 0.6756, 0.5249, 0.6496], ["Al", 0.3308, 0.4338, 0.5058], ["O", 0.5313, 0.8553, 0.8718], ["O", 0.0544, 0.2872, 0.1517], ["Sc", 0.6377, 0.8027, 0.5606], ["O", 0.7518, 0.6874, 0.1183], ["O", 0.0611, 0.3521, 0.6684], ["O", 0.8297, 0.4629, 0.0253], ["O", 0.6874, 0.9374, 0.6669], ["Al", 0.2668, 0.977, 0.9027], ["Sc", 0.5667, 0.4582, 0.3726], ["O", 0.8985, 0.2505, 0.8491], ["O", 0.0256, 0.6054, 0.7293], ["O", 0.8183, 0.001, 0.8688], ["Sc", 0.0636, 0.8223, 0.0545], ["O", 0.7668, 0.0159, 0.2458], ["O", 0.1303, 0.0485, 0.2441], ["Sc", 0.4663, 0.286, 0.7003], ["Sc", 0.9071, 0.5559, 0.8832], ["O", 0.2535, 0.9017, 0.4193], ["O", 0.3013, 0.3126, 0.6152], ["O", 0.1767, 0.0658, 0.5425], ["O", 0.7165, 0.1548, 0.4499], ["O", 0.7432, 0.7605, 0.8559]]}, "run_times": ["r²SCAN and HSE06 on the channel's crystal in our DFT code (8 atoms): 227 s on 16 vCPUs (AMD EPYC).", "melt and quench of the insulator on the channel with PET-MAD, 10 runs (239 atoms): 476 to 1,317 s each on 16 vCPUs (AMD EPYC, Intel Xeon).", "r²SCAN relaxation of the stack in our DFT code, 10 runs (239 atoms): 188 to 323 s each on 16 vCPUs (AMD EPYC, Intel Xeon).", "melt, quench and vibrations of the glass with PET-MAD, on its energy's gradient, 6 runs (110 atoms): 1,768 to 1,846 s each on 4 vCPUs (Intel Xeon).", "r²SCAN relaxation of the glass in our DFT code, 6 runs (110 atoms): 106 to 324 s each on 16 vCPUs (AMD EPYC, Intel Xeon).", "levels of the glass in our DFT code, once with HSE06 and twice with dielectric-dependent PBE0, 6 runs (110 atoms): 231 to 377 s each on 16 vCPUs (AMD EPYC, Intel Xeon)."]}